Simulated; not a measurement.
{"formula": "Cr2SeS2", "space_group": "Immm", "property": "electronic permittivity and Born charges", "method": {"name": "HSE06 perturbation theory, with the ions held, on the structure from r²SCAN, in its magnetic order", "program": "dft", "known_error": "In our tests of HSE06 on 15 magnetic insulators, beside four in which it gave no value or didn't finish, the electronic permittivity was typically 6% from the measured one, and no crystal's mean error was much over 10%, except in two compounds of Eu, whose values were 20 and 51% too high."}, "notes": ["The indices and the reflectance, at normal incidence, hold well below the gap and above the vibrations, and the polarisability is by Clausius and Mossotti's relation. A single permittivity is a mean over directions, and the single index and the reflectance follow from the mean electronic permittivity. The principal indices are listed lowest first, and the birefringence is their spread.", "Tensors have x along a and y in the plane of a and b, and a Born tensor is that of the atom at its site's listed position, with a row for each direction of the field.", "The structure's stability wasn't tested in HSE06.", "The remaining notes are on the crystal's structure and ground state.", "r²SCAN can choose the wrong magnetic order, or give one to a crystal that really has none."], "caution": "Some of these results are doubtful; see the notes after them.", "structure": {"cell": {"a": 3.529, "b": 4.752, "c": 11.324}, "sites": [["Cr", "4i", 0, 0, 0.1602], ["Se", "2b", 0, 0.5, 0.5], ["S", "4j", 0.5, 0, 0.3021]], "relaxed_in": "r²SCAN", "starting_structure": "a calculated one from the Alexandria database"}, "values": {"electronic_permittivity": 10.7, "refractive_index": 3.27, "principal_refractive_indices": [3.118, 3.33, 3.351], "birefringence": 0.233, "reflectance_below_the_gap": 0.282, "electronic_polarisability_Å3_per_formula_unit": 17.3, "electronic_permittivity_tensor": [[11.2, 0, 0], [0, 11.1, 0], [0, 0, 9.72]], "born_charges_e": [{"site": "Cr", "mean": 3.22, "tensor": [[3.46, 0, 0], [0, 3.35, 0], [0, 0, 2.84]]}, {"site": "Se", "mean": -2.69, "tensor": [[-4.08, 0, 0], [0, -0.11, 0], [0, 0, -3.87]]}, {"site": "S", "mean": -1.87, "tensor": [[-1.42, 0, 0], [0, -3.29, 0], [0, 0, -0.9]]}]}, "ground_state": {"method": "r²SCAN", "program": "dft", "energy_above_hull_meV_per_atom": 91, "magnetic_order": "antiferromagnetic"}, "notes_on_the_results": {"notes": ["Those differ slightly, which adds to the error of any difference between the runs, and can by itself fail a check.", "The field's first k-mesh was too coarse, so HSE06's response is from a finer one.", "Where the gap without exact exchange is narrow or closed, as it is here, HSE06's electronic permittivity can be far off.", "The remaining notes are on the crystal's structure and ground state.", "Without a U, the gap in r²SCAN of a compound with moments on an open d shell can be several times too narrow."]}, "run_times": {"this_property": ["HSE06 single point (10 atoms, 36 k-points, spin-polarised): 26 s on 16 vCPUs (Intel Xeon).", "HSE06 DFPT permittivity and Born charges with their ground state (10 atoms, 36 k-points, spin-polarised): 14 min on 32 vCPUs (Intel Xeon).", "PBEsol+U single point, 13 runs (10 atoms, spin-polarised): from 4 s (24 k-points, light settings) to 46 s (480 k-points) on 4 vCPUs (Intel Xeon), summing to 3.0 min.", "PBEsol+U search for the lowest filling of the orbitals, 2 runs (10 atoms, 18 k-points, spin-polarised, light settings): 7 to 9 s each on 4 vCPUs (Intel Xeon).", "PBEsol+U single point with band energies, 3 runs (10 atoms, 480 k-points, spin-polarised): from 23 s (bands at 11 k-points) to 39 s (bands at 683 k-points) on 16 vCPUs (Intel Xeon), summing to 87 s.", "HSE06 DFPT permittivity and Born charges with their ground state (10 atoms, 192 k-points, further k-points of its own for the field's response, spin-polarised): 77 min on 32 vCPUs (Intel Xeon).", "Together these used 49 vCPU-hours."]}}